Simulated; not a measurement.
{"formula": "Ba2Y(CO3)2F3", "space_group": "Pbcn", "property": "point defect", "of": {"defect": "Y on Ba's site"}, "method": {"name": "r²SCAN supercell at one k-point, searched from several starting structures in PBEsol, relaxed in VASP, given its energies by single points in our DFT code, corrected for its size, and set against HSE06's band edges", "program": "VASP 6.6.1 for the supercells' structures, with our DFT code for their energies, our DFT code for the band edges and the permittivity, and pydefect 0.10.1 for the correction", "known_error": "This sort of defect wasn't checked systematically, but donors' levels deeper than 0.1 eV were 0.4 eV from measured ones on average, and anion vacancies' 0.6 eV; formation energies were 0.5 eV off for Schottky and Frenkel pairs, nearly all in halides, and a like calculation of neutral oxygen vacancies was 0.8 eV off. All those tests but the oxygen vacancies' had VASP's energies for the supercells, and not our DFT code's. The cells weren't relaxed again in our DFT code, which would usually change the energies only slightly. A capture's relaxation and emission peak are more sensitive to that."}, "notes": ["Charges from +1 to −3 were calculated, in a supercell of 112 atoms whose images lie 11.7 Å apart. There, at one mean-value k-point, away from Γ, VASP relaxed 21 defect structures with PBEsol, and then, with r²SCAN, the best at each charge that the defect held. A relaxation stops, often at its first step in the second functional, once it is predicted to gain under 4 meV more in the first or 8 meV in the second, and that gain is counted. One that runs out of steps may have up to 50 meV left. The size correction (after Kumagai and Oba) uses a static permittivity of 7.8 to 9.8 by axis.", "The remaining notes are on the crystal's structure and ground state.", "The gap in r²SCAN is typically 20 to 30% too narrow, by our tests."], "structure": {"cell": {"a": 9.467, "b": 6.96, "c": 11.805}, "sites": [["Ba", "8d", 0.1203, 0.2382, 0.0711], ["Y", "4c", 0, 0.7726, 0.25], ["C", "8d", 0.1943, 0.4795, 0.3204], ["O", "8d", 0.0894, 0.4797, 0.8862], ["O", "8d", 0.1876, 0.4562, 0.7176], ["O", "8d", 0.202, 0.1197, 0.8552], ["F", "4c", 0, 0.1003, 0.25], ["F", "8d", 0.0941, 0.1504, 0.578]], "relaxed_in": "r²SCAN", "starting_structure": "a measured one from the Crystallography Open Database"}, "values": {"host_band_gap_eV": 7.36, "stable_charges": [1, -1, -3], "transition_levels": [{"charges": "+1/-1", "above_valence_band_eV": 5.51, "below_conduction_band_eV": 1.85}, {"charges": "-1/-3", "above_valence_band_eV": 6.29, "below_conduction_band_eV": 1.08}], "formation_energy_with_fermi_level_at_valence_band_top_eV": {"+1": -2.32, "0": 3.65, "-1": 8.71, "-2": 15.13, "-3": 21.28}, "formation_energy_with_fermi_level_in_mid_gap_eV": 1.36, "growth_for_these_energies": {"favours_the_defect": "most", "chemical_potentials_from_elements_at_0_K_eV": {"Y": -6.3, "Ba": -5.05}, "in_equilibrium_with": ["elemental C", "solid Y(CO₃)F from our own calculations", "solid Y₂O₂(CO₃) (structure by analogy)", "solid Y₃O₂F₅ (structure by analogy)"]}, "opposite_growth": {"chemical_potentials_from_elements_at_0_K_eV": {"Y": -9.83, "Ba": -7.06}, "in_equilibrium_with": ["O₂ gas at 1000 K and 1 bar", "solid BaCO₃ from the Materials Project", "solid CO₂ from the Materials Project", "solid Ba₄Y₃F₁₇ from the Materials Project"], "adds_to_formation_energy_eV": 1.52}, "capture_of_a_carrier": {"charge_before": -1, "captures": "hole", "zero_phonon_line_eV": 5.06, "relaxation_energy_eV": 1.94, "mean_phonon_energy_meV": 91, "huang_rhys_factor": 21.3, "classical_barrier_to_nonradiative_capture_eV": 1.25, "emission_peak_if_radiative_eV": 3.12, "emission_width_at_300_K_eV": 1.02}}, "ground_state": {"method": "r²SCAN", "program": "our DFT code", "energy_above_hull_meV_per_atom": 0, "magnetic_order": "none"}, "notes_on_the_results": {"notes": ["Aligned by the mean electrostatic potential, HSE06's valence-band top lies 0.88 eV below r²SCAN's, and its conduction-band bottom 0.44 eV above r²SCAN's, whose gap is 6.05 eV with the supercell's settings. Unless it is said below, a deep level stays put while those edges move, so its depth changes by that edge's shift.", "The formation energies and levels are from single points in our DFT code with r²SCAN, at the same k-point, on the structures that VASP relaxed: the perfect cell's and the defect's at charges of +1, 0, −1, −2 and −3. The elements' energies are our DFT code's too, as the chemical potentials are. The structures, the spins, the orbitals that decide which states count and the relaxation that follows a capture are VASP's. So are r²SCAN's own gap and band edges above, and the energy by which the perfect crystal traps a carrier, which therefore compares only roughly with the energies here.", "The level (+1/−1) takes more than one electron at once (negative U), and there the charge 0 lies 0.45 eV higher. The level (−1/−3) takes more than one electron at once (negative U), and there the charge −2 lies 0.14 eV higher.", "At a charge of +1, it has 4 F at 2.23 to 2.51 Å and 5 O at 2.42 to 2.74 Å, where Ba had 4 F at 2.58 to 2.81 Å and 5 O at 2.77 to 2.85 Å. At a charge of −1, it has 4 O at 2.21 to 2.78 Å, 2 F at 2.23 to 2.41 Å and 1 C at 2.35 Å, where Ba had 4 F at 2.58 to 2.81 Å and 5 O at 2.77 to 2.85 Å (of which 1 O is now 3.46 Å away and 2 F are now 3.26 to 3.43 Å away), and lies 0.8 Å off the site. At a charge of −3, it has 2 O at 2.20 Å, 2 F at 2.21 to 2.95 Å and 2 C at 2.43 Å, where Ba had 4 F at 2.58 to 2.81 Å and 5 O at 2.77 to 2.85 Å (of which 3 O are now 3.01 to 3.85 Å away and 2 F are now 3.33 to 3.59 Å away), and lies 1.0 Å off the site.", "At a charge of −1 the defect can capture a hole from the valence-band top, which frees 5.06 eV. The atoms then move, by 3.9 amu^½ Å in mass-weighted distance, and give 1.94 eV to phonons, so the emission peaks at 3.12 eV. Of that relaxation, 0.39 eV is the correction for the cell's size, mostly for the ions' polarisation beyond it. The motion and its forces are only those within the cell. By the forces that set off that motion, the phonons' mean energy is 91 meV, and so the Huang–Rhys factor is 21. That makes the band 0.99 eV wide at half its height in the cold, and 1.02 eV at 300 K. The two states' parabolas cross 1.3 eV up, which is the classical barrier to capture without light. Any error in HSE06's gap passes into these energies. This capture is at the level (0/−1), 5.06 eV above the valence-band top and 2.30 eV below the conduction-band bottom. That isn't among the levels above, since the state at a charge of 0 misses being stable by 0.45 eV where it comes nearest. In that state, with one unpaired electron and 58% of the atoms' spin on one C and one Y, it has 2 F at 2.22 to 2.40 Å, 4 O at 2.28 to 2.48 Å and 1 C at 2.67 Å, where Ba had 4 F at 2.58 to 2.81 Å and 5 O at 2.77 to 2.85 Å (of which 1 O is now 3.17 Å away and 2 F are now 3.01 to 3.14 Å away), and lies 0.5 Å off the site. Stiff modes rule the phonons' mean energy, so the Huang–Rhys factor is a lower bound. The hole is taken from its band's edge, though by this method it first traps itself in this crystal, by 1.07 eV, which would lower the zero-phonon line by as much. In our tests in GaN, this method's emission peaks were 0.15 to 0.9 eV too low.", "F₂ and O₂ are taken as no richer than at 1000 K and 1 bar, and all else is at 0 K. With the Fermi level less than 2.32 eV above the valence-band top, or less than 0.27 eV below the conduction-band bottom, its energy is below zero, so it would form until it had pushed the Fermi level back.", "The size correction reaches 1.6 eV, so the energy at a charge of −3 is less sure. By this method, the last electron at a charge of −3 is bound hardly more deeply, if at all, than one that traps itself in the perfect crystal, which gains 1.87 eV with its self-interaction avoided. So it may belong or pass to the host, and that charge may not be stable. This Y has its usual valence at a charge of +1, so at −1 and −3 the last electrons may be trapped on the host's atoms beside it. Only the nearest neighbours are listed, so longer bonds may be left out. Where Y has a partly filled d shell, its levels are less sure, since r²SCAN misplaces such a shell. HSE06 often makes so wide a gap too narrow, by a few tenths of an eV or, in the widest, by over 2 eV, so levels may lie further from one edge or both than is given, and one just inside the true gap may be missed. The edges' error also passes into the formation energies of charged states, and of those with a shallow or localised carrier."]}, "run_times": {"this_property": ["Our DFT code, r²SCAN single point, 7 runs: from 17 s (56 atoms, 12 k-points) to 4.0 min (112 atoms, 1 k-point, spin-polarised, charged cell) on 4 vCPUs, summing to 14 min.", "Our DFT code, HSE06 single point with band energies (56 atoms, 8 k-points, bands at 5 k-points): 6.5 min on 32 vCPUs (AMD EPYC).", "Our DFT code, r²SCAN single point with band energies (56 atoms, 45 k-points, bands at 4 k-points): 25 s on 16 vCPUs (AMD EPYC).", "Our DFT code, r²SCAN DFPT Γ-point phonons, permittivity and Born charges with their ground state (56 atoms, 12 k-points, further k-points of its own for the field's response): 4.3 min on 16 vCPUs (AMD EPYC).", "pydefect, finite-size charge corrections, 27 runs: 2 to 4 s each on 4 vCPUs, summing to 71 s.", "Its runs, timed or not, include those on the perfect crystal, and any on an element, but not those behind its hull of competing phases."]}}